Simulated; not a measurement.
{"formula": "Rb2Sn2SbAs", "space_group": "P3m1", "property": "relaxed structure and formation energy", "method": {"name": "r²SCAN+rVV10", "program": "dft"}, "notes": ["A learned potential took the relaxation's first steps, and DFT finished it. No distortion of lower symmetry was looked for, except any that an order of spins or orbitals brings, so the crystal may be unstable against one.", "The values with spin–orbit coupling rest on a further run, with no atom moved. All the others leave it out.", "The hull is built from a list of measured and predicted phases of these elements, in the same method. Most of those were relaxed by a learned potential and then loosely by DFT, which in a few left the potential's cell as it was.", "A label such as Rb1 counts that element's sites, in the structure's order.", "Our list of phases has no other structure of this formula, so none was compared."], "caution": "Some of these results are doubtful; see the notes after them.", "structure": {"cell": {"a": 4.293, "c": 13.374}, "sites": [["Rb", "1a", 0, 0, 0], ["Rb", "1b", "1/3", "2/3", 0.4823], ["Sn", "1c", "2/3", "1/3", 0.2713], ["Sn", "1c", "2/3", "1/3", 0.7877], ["Sb", "1a", 0, 0, 0.6795], ["As", "1b", "1/3", "2/3", 0.1773]], "relaxed_in": "r²SCAN+rVV10", "before_relaxation": {"source": "a calculated one from the Open Quantum Materials Database", "space_group": "P3m1", "cell": {"a": 4.365, "c": 13.542}, "sites": [["Rb", "1a", 0, 0, 0], ["Rb", "1b", "1/3", "2/3", 0.4814], ["Sn", "1c", "2/3", "1/3", 0.2705], ["Sn", "1c", "2/3", "1/3", 0.7843], ["Sb", "1a", 0, 0, 0.6768], ["As", "1b", "1/3", "2/3", 0.1771]]}}, "values": {"formation_energy_eV_per_atom": -0.447, "energy_above_hull_meV_per_atom": 13, "cohesive_energy_eV_per_atom": 2.86, "band_gap_eV": 0.39, "gap_is_direct": false, "least_direct_gap_eV": 0.49, "density_g_per_cm3": 4.71, "volume_Å3_per_atom": 35.58, "magnetic_order": "none", "formation_energy_with_spin_orbit_eV_per_atom": -0.446, "band_gap_with_spin_orbit_eV": 0.3, "least_direct_gap_with_spin_orbit_eV": 0.37, "dimensions_of_bonding": 3, "is_polar": true, "nearest_neighbours_Å": {"Sn–As": 2.78, "Sn–Sb": 2.87, "Rb–As": 3.43, "Rb–Sb": 3.62}, "neighbours": {"Rb1": "3 As at 3.43 Å and 3 Sn at 3.77 Å", "Rb2": "3 Sb at 3.62 Å, 3 Sn at 3.76 Å and 6 Rb at 4.29 Å", "Sn1": "3 As at 2.78 Å and 3 Rb at 3.76 Å", "Sn2": "3 Sb at 2.87 Å and 3 Rb at 3.77 Å", "Sb": "3 Sn at 2.87 Å and 3 Rb at 3.62 Å [1 more Rb at 4.29 Å]", "As": "3 Sn at 2.78 Å and 3 Rb at 3.43 Å [AsSn₃Rb₃ octahedron, angles 77 to 101°]"}, "lowest_mixture_of_other_formulas": [{"formula": "RbSnAs", "space_group": "P6_3mc", "share_of_atoms": 0.5, "formation_energy_eV_per_atom": -0.49, "structure_is_by_analogy": true}, {"formula": "RbSnSb", "space_group": "P6_3mc", "share_of_atoms": 0.5, "formation_energy_eV_per_atom": -0.429, "structure_is_by_analogy": true}], "energy_above_that_mixture_meV_per_atom": 13}, "notes_on_the_results": {"notes": ["With a gap as narrow as this crystal's, r²SCAN+rVV10 can put the wrong valley lowest, as it does in Ge.", "Through its 3 As, Sn1 shares corners with 6 Sn (Sn–As–Sn 101°). That count leaves out Rb and Sb.", "The formation energy is relative to bcc Rb, grey Sn, rhombohedral Sb and grey As.", "No moments survive from a start with parallel spins.", "The band gap is indirect, from a point near k = (0.04, 0.04, 0) to Γ. At their nearest, the two edges' k-points lie 0.11 Å⁻¹ apart. The least direct gap lies at a point near k = (0.03, 0, 0). Here k is in the reciprocal axes of the conventional cell.", "Spin–orbit coupling changes the gap by at most a third, and on average narrows the direct gaps by under a third of the least one, so the bands are taken not to be inverted by it.", "In r²SCAN+rVV10, a gap as narrow as this crystal's is often half the real one, or less."], "on_the_method": {"known_error": "On compounds with a large volume per atom in our tests, it missed measured formation enthalpies by 0.06 eV per atom and volumes by 1.7% on average. Its competing phases and elements may have used any of our builds. Put on one zero, their energies agreed within 0.13 meV per atom in nine of ten, but about one magnetic run in fifty ended in another state."}}, "run_times": {"relaxation_and_ground_state": ["The learned potential PET-MAD, first guess at the structure, which DFT may not use (6 atoms): 14 s on 4 vCPUs (AMD EPYC).", "r²SCAN+rVV10 single point, 2 runs (6 atoms): 6 s (72 k-points) and 7 s (54 k-points, spin-polarised) on 4 vCPUs (AMD EPYC).", "r²SCAN+rVV10 relaxation (6 atoms, 144 k-points, 6 steps): 20 s on 4 vCPUs (AMD EPYC).", "r²SCAN+rVV10 relaxation (6 atoms, 225 k-points, 4 steps): 7 s on 16 vCPUs (AMD EPYC).", "r²SCAN+rVV10 single point with band energies, 4 runs (6 atoms, 144 k-points): from 7 s (bands at 15 k-points) to 13 s (bands at 80 k-points) on 4 vCPUs (AMD EPYC), summing to 36 s.", "r²SCAN+rVV10+SOC single point with band energies, 2 runs (6 atoms, 72 k-points): 4 s (bands at 9 k-points) and 10 s (with a search for the band edges over many further k-points) on 16 vCPUs.", "Together these used 11 vCPU-minutes."]}}